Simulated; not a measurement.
{"formula": "BaZrS3", "space_group": "Pnma", "property": "the gap in a hybrid made for molecules, with unscreened exchange at long range", "method": {"name": "a long-range corrected hybrid, starting from the crystal as relaxed in r²SCAN+rVV10", "program": "dft", "settings": {"hybrid": "LC-wPBE"}, "run_in": "LC-ωPBE", "as_run": ["The DFT code calculated the crystal as relaxed in r²SCAN+rVV10, with no atom moved, in LC-ωPBE, which has no exact exchange at short range and 100% at long range, on PBE."], "in_general": "CAM-B3LYP (Yanai et al., 2004) and LC-ωPBE (Vydrov and Scuseria, 2006) lack a crystal's screening. Spin–orbit coupling and zero-point motion are left out. Allowing for those, in our tests CAM-B3LYP's gaps were 1 to 3 eV too wide in semiconductors and main-group oxides, and LC-ωPBE's 4 to 5, reaching 5 and 7 with partly filled d shells. CAM-B3LYP was within about 1 eV in alkali halides and alkaline-earth fluorides. The DFT code gives the levels and the moments. Our own scripts find the band edges, taking levels between the k-mesh's points from a like hybrid of shorter range."}, "notes": ["The DFT code calculated the crystal as relaxed in r²SCAN+rVV10, with no atom moved, in LC-ωPBE, which has no exact exchange at short range and 100% at long range, on PBE."], "structure": {"cell": {"a": 7.098, "b": 9.993, "c": 7.011}, "sites": [["Ba", "4c", 0.0467, 0.25, 0.4902], ["Zr", "4a", 0, 0, 0], ["S", "4c", 0.4951, 0.25, 0.5633], ["S", "8d", 0.2105, 0.533, 0.7105]], "relaxed_in": "r²SCAN+rVV10", "starting_structure": "a calculated one from the Materials Project"}, "values": {"band_gap_by_LC-ωPBE_in_eV": 6.33}, "notes_on_the_results": {"notes": ["Band gap (LC-ωPBE): 6.33 eV, direct, at Γ. r²SCAN+rVV10's own gap is 1.33 eV, and direct."]}, "run_times": {"this_calculation": ["LC-ωPBE single point (20 atoms, 32 k-points): 92 s on 32 vCPUs (AMD EPYC).", "The DFT code, double-range-separated hybrid single point with band energies (20 atoms, 32 k-points, bands at 4 k-points): 1.8 min on 32 vCPUs (AMD EPYC).", "Together these used 1.8 vCPU-hours."]}}